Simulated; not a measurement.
{"formula": "Ti6Ir5Ge", "space_group": "C2/m", "property": "magnetic ground state among collinear orders", "method": {"name": "r²SCAN", "program": "dft", "known_error": "On metals with no moment on V to Ni or in an f shell in our tests, it told rightly whether a magnet has a net moment or is an antiferromagnet in 4 of 7, gave moments to 7 of 18 that have no magnetic order, and made weak magnets' moments several times too large. Its competing phases and elements may have used any of our builds. Put on one zero, their energies agreed within 0.13 meV per atom in nine of ten, but about one magnetic run in fifty ended in another state."}, "notes": ["The moments are spins alone, and a site's is that within a sphere whose radius is about 0.4 of its atom's shortest bond.", "A label such as Ti1 counts that element's sites, in the structure's order.", "The values with spin–orbit coupling rest on a further run, with no atom moved and the spins started along c. All the others leave it out.", "r²SCAN can give a metal moments that are too large, or that the real one lacks, and can choose the wrong order."], "caution": "Some of these results are doubtful; see the notes after them.", "values": {"magnetic_order": "antiferromagnetic", "kind_of_order_is_decided_in_this_method": true, "net_moment_μB_per_formula_unit": 0.0, "site_moments_μB": {"Ti1": [0.49, -0.49], "Ti2": [0.14, -0.14]}, "with_spin_orbit": {"sizes_of_spin_moments_μB": {"Ti": {"from": 0.13, "to": 0.49}}}, "without_it_on_the_same_k_points": {"sizes_of_spin_moments_μB": {"Ti": {"from": 0.14, "to": 0.49}}}, "list_of_orders": [{"order": "the ground state's order (spins opposed in none of the Ti1–Ti1 pairs at 2.92 Å, all at 2.95 Å, none at 4.55 Å and half at 6.79 Å)", "energy_meV_per_magnetic_atom": -24}, {"order": "spins opposed in none of the Ti1–Ti1 pairs at 2.92 Å, none at 2.95 Å, all at 4.55 Å and all at 6.79 Å", "energy_meV_per_magnetic_atom": -18.7}, {"order": "spins opposed in none of the Ti1–Ti1 pairs at 2.92 Å, none at 2.95 Å, all at 4.55 Å and none at 6.79 Å", "energy_meV_per_magnetic_atom": -16.2}, {"order": "spins opposed in all of the Ti1–Ti1 pairs at 2.92 Å, all at 2.95 Å, none at 4.55 Å and none at 6.79 Å", "energy_meV_per_magnetic_atom": -14.1}, {"order": "parallel spins", "energy_meV_per_magnetic_atom": 0}]}, "structure": {"cell": {"a": 13.607, "b": 5.862, "c": 4.543, "beta": 98.12}, "sites": [["Ti", "4g", 0, 0.2509, 0], ["Ti", "8j", 0.1629, 0.2483, 0.7055], ["Ir", "2c", 0, 0, 0.5], ["Ir", "4i", 0.1733, 0, 0.2091], ["Ir", "4i", 0.3246, 0, 0.7778], ["Ge", "2d", 0, 0.5, 0.5]], "relaxed_in": "r²SCAN", "starting_structure": "a calculated one from the Alexandria database"}, "ground_state": {"method": "r²SCAN", "program": "dft", "energy_above_hull_meV_per_atom": 50}, "notes_on_the_results": {"notes": ["By their coarse meshes of k-points, the list's energies can be several meV off.", "Spins are parallel out to 2.92 Å, and opposed in all of the Ti1–Ti1 pairs at 2.94 Å. The spins form (110) layers 2.7 Å apart, two up and two down.", "This is the lowest state found from 13 collinear starts. The list's distances and energies, per magnetic atom, are from rougher runs with fewer k-points, on the structure relaxed from parallel spins. With the two compared states relaxed and with the full k-points, this state lies 25 meV per magnetic atom below parallel spins. The list leaves out further states, from −11.8 up. The atoms that count as magnetic here are 1/3 of the Ti."]}}